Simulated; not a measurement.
{"formula": "Ca2PdGa3Al4", "space_group": "P-4m2", "property": "Bader charges", "method": {"name": "r²SCAN, with Bader's analysis of the density", "program": "our DFT code", "known_error": "In our tests on over 100 crystals, our DFT code's and VASP's mean charges of an element differed by 0.01 e in the median, and by about 0.3 e at most, in perchlorates, where our DFT code's match a calculation with all the electrons."}, "notes": ["Sites are numbered by element in the order of the structure's list, and are given only where an element's atoms differ by 0.05 e or more.", "A Bader charge is not an oxidation state: in a salt it's usually smaller, and in an alloy it also counts how the atoms share the space.", "Our own script averages the atoms' charges, and gives any maximum of the density on a bond between two like atoms of a non-metal or metalloid to those atoms.", "Electrons between the atoms, as in an electride, count as an atom's unless the density has a maximum there."], "structure": {"cell": {"a": 4.196, "c": 11.04}, "sites": [["Ca", "2g", 0, 0.5, 0.2426], ["Pd", "1a", 0, 0, 0], ["Ga", "1b", 0.5, 0.5, 0], ["Ga", "2g", 0, 0.5, 0.6425], ["Al", "1c", 0.5, 0.5, 0.5], ["Al", "1d", 0, 0, 0.5], ["Al", "2g", 0, 0.5, 0.8713]], "relaxed_in": "r²SCAN", "starting_structure": "a calculated one from the Alexandria database"}, "values": {"mean_charges_e": {"Ca": 1.38, "Pd": -1.86, "Ga": -1.86, "Al": 1.17}, "charges_of_unlike_sites_e": {"Ga1": -1.17, "Ga2": -2.2, "Al1": 1.07, "Al2": 1.06, "Al3": 1.26}, "mean_basin_volumes_Å3": {"Ca": 14.4, "Pd": 27.8, "Ga": 29.5, "Al": 12.4}}, "ground_state": {"method": "r²SCAN", "program": "our DFT code", "energy_above_hull_meV_per_atom": 78, "magnetic_order": "none"}, "run_times": {"this_property": ["Our DFT code, r²SCAN single point with Bader charges (10 atoms, 432 k-points): 46 s on 4 vCPUs (Intel Xeon)."]}}